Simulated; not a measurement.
{"material": "amorphous Si₇₆Al₂₄ oxide", "family": "silicate glasses and oxynitrides", "design": {"base": "Si", "second": "Al", "second_percent": 24, "third": null, "third_percent": 0, "fourth": null, "fourth_percent": 0, "nitrogen": 0}, "nominal_atomic_percent": {"Al": 8.33, "O": 65.28, "Si": 26.39}, "method": "The learned potential PET-MAD-S 1.6 cooled 6 melts of about 98 atoms (starting temperature 4000 to 4500 K) at 89 to 99 K/ps, with its pressure corrected to DFT's, to 45% of their starting temperature, and then to 300 K in a few ps. r²SCAN+rVV10 then relaxed each glass's atoms and volume at 0 K. Springs kept the hot anions from pairing. So fast a quench leaves more disorder than a real glass has, and the composition may really crystallise or unmix. VASP then calculated the cells in r²SCAN+rVV10 at one k-point, without spin. A cell counts as relaxed if no force is over 0.15 eV/Å. A learned potential proposes how the ions follow a strain or a field, and directions in which it slides are pinned. That can leave one cell's modulus a fifth too high. The moduli are Voigt's averages, an upper bound. Neighbours are counted within 1.32 times the cation's usual distance to its three nearest anions, and their means are over the cations. The mean bond length averages each kind of bond's median. The formation energy is from the elements' crystals and molecules, whose runs had their own cutoff and k-meshes, with no correction. The electrons' responses are plain r²SCAN's. The spectrum is of independent electrons on a finer mesh, with the empty bands raised by HSE06's shift. Tauc's line is fitted where α is 30,000 to 200,000 per cm, and no gap is given where it ends well below the cells' lowest transitions. The index is at 633 nm, from ε∞ in a finite field, with that spectrum's dispersion.", "check_against_measurements": {"summary": "Against measurements on dense films and bulk glasses of oxides and oxynitrides, this method's mean error, and its root-mean-square error in a change, were: density 1% low and 5% (45 cases); Young's modulus 18% low and 21% (29 cases); index 1% high and 3% (34 cases); dielectric constant κ 3% low and 37% (76 cases); Tauc gap 13% low and 23% (31 cases, and 1 with no value). Over amorphous materials of all sorts, they were 1% high and 2% for 50 bond lengths, and 1% high and 13% for 53 coordination numbers. No formation energy or thermal conductivity was compared.", "properties": {"density": {"bar": "met", "least_change_taken_as_resolved": "12%"}, "Young's modulus": {"bar": "missed, with an error in a change of 21% (23% among films), against a bar of 11% and 64% for predicting no change", "least_change_taken_as_resolved": "26%"}, "refractive index": {"bar": "missed, with an error in a change of 4.1% among films, against a bar of 3.5% and 19% for predicting no change", "least_change_taken_as_resolved": "7%"}, "dielectric constant κ": {"bar": "missed, with an error in a change of 37% (45% among films), against a bar of 15% and 90% for predicting no change", "least_change_taken_as_resolved": "57%"}, "Tauc gap": {"bar": "missed, with an error in a change of 23%, against a bar of 9% and 39% for predicting no change", "least_change_taken_as_resolved": "26%"}, "mean bond length": {"bar": "missed, with an error in a change of 2.7% among films, against a bar of 2% and 22% for predicting no change", "least_change_taken_as_resolved": "4%"}, "mean coordination number": {"bar": "missed, with an error in a change of 13% (15% among films), against a bar of 10% and 69% for predicting no change", "least_change_taken_as_resolved": "17%"}}}, "density_g_per_cm3": {"mean": 2.289, "standard_error": 0.045, "cells": 6}, "youngs_modulus_gpa": {"mean": 69.729, "standard_error": 2.043, "cells": 6}, "refractive_index": {"mean": 1.479, "standard_error": 0.009, "cells": 4}, "static_dielectric_constant": {"mean": 4.269, "standard_error": 0.07, "cells": 4}, "tauc_gap_ev": {"mean": 6.704, "standard_error": 0.126, "cells": 4}, "mean_coordination": {"mean": 3.995, "standard_error": 0.009, "cells": 6}, "mean_bond_length_angstrom": {"mean": 1.645, "standard_error": 0.002, "cells": 6}, "formation_energy_ev_per_atom": {"mean": -2.977, "standard_error": 0.006, "cells": 6}, "reuss_lower_bound_on_youngs_modulus_gpa": 60.748, "neighbours": {"Al": {"O": {"number": 3.958, "median_distance_angstrom": 1.734}}, "O": {"Al": {"number": 0.495, "median_distance_angstrom": 1.734}, "Si": {"number": 1.628, "median_distance_angstrom": 1.619}}, "Si": {"O": {"number": 4.006, "median_distance_angstrom": 1.619}}}, "spectrum": {"note": "Near and below the gap it includes the defect states that so fast a quench leaves.", "photon_energy_ev": [5.7, 6.2, 6.7, 7.2, 7.7, 8.2, 8.7, 9.2, 9.7], "epsilon_2": [0.0, 0.002, 0.016, 0.043, 0.119, 0.252, 0.382, 0.556, 0.734]}, "notes_on_the_results": {"remarks": ["HSE06's highest filled and lowest empty levels at Γ, which may be a defect's, lie 6.22, 5.60, 6.01, 6.17 eV apart in the cells. It puts the six levels on each side of the gap 1.14 eV further apart, on average, than r²SCAN does.", "Tauc's line is fitted to the cells' mean r²SCAN spectrum of independent electrons, raised by that much, where α is 30,000 to 200,000 cm⁻¹. α first reaches 10,000 cm⁻¹ at 7.25 eV and 100,000 cm⁻¹ at 8.75 eV.", "The cells' own indices are 1.474, 1.463, 1.477, 1.504, and those cells' mean density is 2.257 g/cm³."]}, "run_times": ["melt and quench on the learned potential PET-MAD-S 1.6, 6 runs (98 atoms): 2,923 to 3,448 s each on 4 vCPUs (Intel Xeon).", "r²SCAN+rVV10 relaxation in VASP, 6 runs (98 atoms): 267 to 419 s each on 16 vCPUs (AMD EPYC, Intel Xeon).", "r²SCAN response to a field in VASP, 4 runs (98 atoms): 733 to 1,367 s each on 16 vCPUs (AMD EPYC, Intel Xeon).", "r²SCAN+rVV10 force constants in VASP, 4 runs (98 atoms): 367 to 685 s each on 16 vCPUs (AMD EPYC, Intel Xeon).", "r²SCAN+rVV10 elastic constants in VASP, 6 runs (98 atoms): 720 to 1,055 s each on 16 vCPUs (AMD EPYC, Intel Xeon).", "HSE06 levels in VASP, 4 runs (98 atoms): 103 to 165 s each on 16 vCPUs (AMD EPYC, Intel Xeon).", "r²SCAN optical spectrum in VASP, 4 runs (98 atoms): 388 to 696 s each on 16 vCPUs (AMD EPYC, Intel Xeon).", "r²SCAN response to a field in VASP (again, by damped steps, as the Born charges had missed their sum rule), 3 runs (98 atoms): 892 to 2,773 s each on 16 vCPUs (AMD EPYC, Intel Xeon)."]}